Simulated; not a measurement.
{"formula": "Cu2CdSiS4", "space_group": "Pmn2_1", "property": "the band gap in LAK, TASK, mTASK or HLE17, semilocal stand-ins for a hybrid", "method": {"name": "a meta-GGA made for gaps, starting from the crystal as relaxed in r²SCAN", "program": "VASP 6.6.1", "settings": {"functional": "TASK"}, "run_in": "TASK", "in_general": "Each meta-GGA is self-consistent on the ground state's structure and magnetic order, without spin–orbit coupling. Against measured gaps, our mean signed errors for s–p semiconductors and for insulators over 4.5 eV were: TASK +0.1 and −0.5 eV, mTASK +0.4 and +0.5, LAK −0.2 and −2.4, HLE17 −0.3 and −1.7, and r²SCAN −0.6 and −2.5. All were low for oxides with empty d shells, and TASK averaged −0.7 in oxides and fluorides. VASP gives the levels, and our own scripts find the band edges. Any check in GPAW calls Libxc through a wrapper of our own for LAK and HLE17, and makes some of its PAW files afresh."}, "values": {"band_gap_in_TASK_in_eV": 2.18, "excess_of_the_least_direct_gap_over_the_band_gap_in_TASK_in_eV": 0}, "structure": {"cell": {"a": 7.611, "b": 6.44, "c": 6.239}, "sites": [["Cu", "4b", 0.2484, 0.1752, 0], ["Cd", "2a", 0, 0.3468, 0.4969], ["Si", "2a", 0, 0.6809, 0.9934], ["S", "2a", 0, 0.359, 0.9042], ["S", "2a", 0, 0.7086, 0.3361], ["S", "4b", 0.2238, 0.8405, 0.8653]], "relaxed_in": "r²SCAN", "starting_structure": "a calculated one from the Materials Project"}, "notes_on_the_results": {"notes": ["Band gap in TASK, by VASP, on the structure that r²SCAN gave: 2.18 eV, direct, at Γ.", "Band gap in r²SCAN itself, by our DFT code in the ground state: 1.44 eV, direct, at Γ."]}, "run_times": {"this_calculation": ["VASP, TASK ground state and band-edge search (16 atoms, 36 k-points): 12 min on 16 vCPUs (AMD EPYC)."]}}